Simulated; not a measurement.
{"property": "core-level binding energies and their shifts (XPS)", "surface": "bare W(110)", "species": "Ru(chd)(CO)3 (tricarbonyl(1,3-cyclohexadiene)ruthenium), adsorbed whole. Its Ru is bonded to 2 W of the surface; 3 of its C are each bonded to 3 W of the surface; 2 of its O are each bonded to 1 W of the surface; 1 of its C is bonded to 2 W of the surface; 3 of its H are each bonded to 1 W of the surface; 1 of its C is bonded to 1 W of the surface. Within the adsorbate 2 Ru–C bonds opened.", "structure_from": "r²SCAN+rVV10 in our DFT code relaxed it, after a search with a learned potential. It's the lowest structure found in which the adsorbate stays whole, and its reactions, which may lead lower, weren't searched for. In that functional it lies at -6.10 eV from the clean slab and the free adsorbate.", "series": ["Core levels after adsorption of compounds of Ru on bare W(110), changing the ligands", "Core levels after adsorption of Ru(chd)(CO)3 on the close-packed faces of bare metals, changing the metal", "Core levels after adsorption of Ru(chd)(CO)3 on the metals, nitrides and oxides that meet in selective deposition, changing the surface"], "slab": "The slab was cut from the bulk crystal, with 4 atomic layers. The lowest 2 are held at the bulk's places. Here its cell has 64 W, Ru, 9 C, 8 H and 3 O in all, on 1.13 nm², which makes 0.88 of the added species per nm².", "definition": "A binding energy is the energy that takes one electron out of that atom's core shell, with the other electrons relaxed and the nuclei held, as in the main line of an X-ray photoelectron spectrum (XPS). It counts from the Fermi level. For a shift from a gas, the clean face's work function is added. A shift is this line less the other, so that a positive one is a higher binding energy. Its initial-state part is the change in the depth of the shell's Kohn–Sham level without a hole, and its final-state part is the rest, which is negative where the hole is better screened. Satellites, multiplets and vibrations are left out.", "method": "Plane-wave PAW DFT in VASP 6.6.1, in r²SCAN, RPBE and PBEsol, all on that one structure, with a cutoff of 450 eV, real-space projectors, Gaussian smearing of 0.15 eV, a Γ-centred 3×3 mesh, and the Coulomb kernel cut off across the vacuum. The PAW files are W_sv_GW, Ru, C, H and O. Each energy is the difference of two self-consistent total energies, with and without the hole (ΔSCF). The hole is spherical and has no spin, and the rest of the core is frozen. The runs have no spin. The electron goes to the Fermi level. Our own classical correction, for a charge and its mirror image with the calculated dipole, takes out the repulsion of the hole's periodic images. Charges are Bader's, from critic2, and count the hole's own. They're only a rough guide to a shift, since a hole makes its atom's basin swell, and the border between two atoms of one element moves easily. So a species' gain of Bader electrons overstates what the hole draws from the slab, most of all where its atom is bonded to the surface. A bond here is a distance within about 0.4 Å of the sum of two covalent radii.", "scale": "The calculation gives only differences, so each functional is made to match one measured line of each element, which no shift depends on: Ru 3d5/2 at 280 eV from the Fermi level in ruthenium (as given by the X-Ray Data Booklet); O 1s at 539.9 eV in H2O gas (as given by Ozaki et al., 2016); C 1s at 290.84 eV in CH4 gas (as given by Wang and Chong, 2025); W 4f7/2 at 31.4 eV from the Fermi level in tungsten (as given by the X-Ray Data Booklet).", "known_errors": "Our lab check was on faces of metals, clean and with atoms or small molecules. r²SCAN missed 19 measured shifts of the substrate's own top atoms by 0.07 eV on average, or 20% of their mean size (RPBE by 0.06 eV and PBEsol by 0.06 eV), and by 0.1 at most, and had the right sign in 15 of the 15 of 0.2 eV or more. It missed 34 binding energies by 0.20 eV on average, or 0.05% (RPBE by 0.26 eV and PBEsol by 0.27 eV), and by 0.7 at most. In a change of those from one species or surface to another it missed by 0.29 eV, or 23% of the changes' mean size. That met our own marks. It had no case like this one, with such a species on this sort of substrate, so these values' errors may be larger. A transition metal's own line in a compound is less sure: r²SCAN missed 6 measured shifts of Ti, Cr, Fe and Co between gases by 0.45 eV on average, or 18% (HSE06 by 0.30 eV). The scale of Ru is set in a metallic crystal, and carries over to other materials less well. On such scales r²SCAN's binding energies of gases were off from measurements by -0.1 to +0.1 eV for Sn, -1.2 to -0.3 eV for Ti, -1.1 to -0.3 eV for Cr, +0.3 to +0.4 eV for Fe and +0.2 to +0.9 eV for Co (at most 0.3%), and no other element was tested. A distance between such a line and another element's has that error too, and shifts between like compounds should be surer. On the molecules by which we chose the PAW files, r²SCAN's shifts differed on average from those of all-electron PySCF, whose whole core relaxes, by 0.34 eV for Ru (5%; 3 molecules; 0.07 eV in the final-state part alone), 0.03 eV for O (2%; 8 molecules; 0.05 eV in the final-state part alone), 0.05 eV for C (1%; 10 molecules; 0.03 eV in the final-state part alone) and 0.07 eV for W (1%; 4 molecules; 0.03 eV in the final-state part alone). In tests on Al, Cu or Ru, a line moved by 0.02 eV on average and 0.07 at most with the holes twice as far apart, at the same coverage (6 holes, in PBEsol); by 0.01 eV on average and 0.02 at most with a finer k-mesh (6 holes, in PBEsol); by 0.04 eV on average and 0.14 at most with a cutoff of 600 eV and exact projectors (6 holes, in r²SCAN). At the top of a tall species the holes' distance moved one by 0.11 eV. No thicker slab of a metal was tested. No shift of a surface species from a free molecule was checked against measurements, and such a one also has the error of the face's vacuum level. The lines are for this coverage, and include the field of the species in the other cells. In three PBEsol tests outside metals, a quarter of the coverage moved a line by 0.14 to 0.37 eV, or 14 to 27% of the species' change to the vacuum level. A line also depends on its structure: bonds 0.02 Å shorter moved one molecule's Hf 4f by 0.22 eV.", "doubts_on_the_structure": ["It counts as whole, but has 2 Ru–C bonds stretched by over 18%, and so has gone part of the way to a reaction."], "not_calculated": "The lines of 3 further sorts of atom in or beside the species.", "substrate": {"about": "Its own lines are of a hole in a supercell of 64 atoms of the bulk crystal, at the slab's calculated lattice. The scales' crystals have lattices of their own, so even a pure metal's line can differ a little from the one that sets its scale.", "binding_energy_eV": {"W 4f7/2": {"r²SCAN": 31.39, "RPBE": 31.39, "PBEsol": 31.39}}, "clean_face's_work_function_eV": {"r²SCAN": 4.92, "RPBE": 4.68, "PBEsol": 4.92}, "work_function_with_the_species_in_r²SCAN_eV": 4.32}, "lines": [{"line": "Ru 3d5/2", "atom": "Ru1", "which_is": "Ru in Ru(chd)(CO)3, bonded to 5 C, and to 2 W of the surface", "atoms_like_it_with_itself": 1, "bond_lengths_ang": {"C": [1.88, 2.02, 2.03, 2.34, 2.38], "surface W": [2.55, 2.96]}, "height_over_the_clean_face's_outermost_heavy_atom_ang": 2.2, "binding_energy_eV": {"r²SCAN": 280.2, "RPBE": 280.19, "PBEsol": 280.14}, "shifts": [{"from": "free Ru(chd)(CO)3's Ru bonded to 7 C", "eV": {"r²SCAN": -2.29, "RPBE": -2.35, "PBEsol": -2.18}, "initial-state_part_in_r²SCAN_eV": 0.21, "final-state_part_in_r²SCAN_eV": -2.5}], "in_r²SCAN": {"bader_charge_without_and_with_the_hole_e": [0.4, 0.04], "species'_gain_of_bader_electrons_with_the_hole": 1.02, "correction_for_the_hole's_images_already_included_eV": 0.0}}, {"line": "O 1s", "atom": "O2", "which_is": "O in Ru(chd)(CO)3, bonded to C, and to W of the surface", "atoms_like_it_with_itself": 2, "bond_lengths_ang": {"C": [1.33], "surface W": [2.03]}, "height_over_the_clean_face's_outermost_heavy_atom_ang": 2.1, "binding_energy_eV": {"r²SCAN": 530.73, "RPBE": 530.79, "PBEsol": 530.95}, "shifts": [{"from": "free Ru(chd)(CO)3's O bonded to C", "eV": {"r²SCAN": -3.53, "RPBE": -3.53, "PBEsol": -3.34}, "initial-state_part_in_r²SCAN_eV": -0.39, "final-state_part_in_r²SCAN_eV": -3.14}], "in_r²SCAN": {"bader_charge_without_and_with_the_hole_e": [-1.14, -0.75], "species'_gain_of_bader_electrons_with_the_hole": 0.83, "correction_for_the_hole's_images_already_included_eV": 0.0}}, {"line": "C 1s", "atom": "C3", "which_is": "C in Ru(chd)(CO)3, bonded to O and Ru, and to 3 W of the surface", "atoms_like_it_with_itself": 2, "bond_lengths_ang": {"O": [1.33], "Ru": [2.03], "surface W": [2.12, 2.34, 2.34]}, "height_over_the_clean_face's_outermost_heavy_atom_ang": 1.6, "binding_energy_eV": {"r²SCAN": 284.66, "RPBE": 284.71, "PBEsol": 284.92}, "shifts": [{"from": "free Ru(chd)(CO)3's C bonded to O and Ru", "eV": {"r²SCAN": -3.48, "RPBE": -3.36, "PBEsol": -3.21}, "initial-state_part_in_r²SCAN_eV": -0.08, "final-state_part_in_r²SCAN_eV": -3.4}], "in_r²SCAN": {"bader_charge_without_and_with_the_hole_e": [-0.07, -0.63], "range_of_the_like_atoms'_initial-state_shifts_from_this_one_eV": [0.0, 0.11], "correction_for_the_hole's_images_already_included_eV": 0.0}}, {"line": "C 1s", "atom": "C4", "which_is": "C in Ru(chd)(CO)3, bonded to H and 2 C, and to 3 W of the surface", "atoms_like_it_with_itself": 1, "bond_lengths_ang": {"H": [1.17], "C": [1.5, 1.52], "surface W": [2.32, 2.38, 2.51]}, "height_over_the_clean_face's_outermost_heavy_atom_ang": 1.7, "binding_energy_eV": {"r²SCAN": 284.87, "RPBE": 284.92, "PBEsol": 285.05}, "shifts": [{"from": "free Ru(chd)(CO)3's C bonded to H, 2 C and Ru (the one at 290.13 eV in r²SCAN, 1.43, 1.51 and 2.22 Å from its heavy neighbours)", "eV": {"r²SCAN": -0.35, "RPBE": -0.46, "PBEsol": -0.34}, "initial-state_part_in_r²SCAN_eV": 2.08, "final-state_part_in_r²SCAN_eV": -2.43}], "in_r²SCAN": {"bader_charge_without_and_with_the_hole_e": [-0.47, -1.19], "species'_gain_of_bader_electrons_with_the_hole": 0.81, "correction_for_the_hole's_images_already_included_eV": 0.0}}, {"line": "C 1s", "atom": "C5", "which_is": "C in Ru(chd)(CO)3, bonded to H and 2 C, and to 2 W of the surface", "atoms_like_it_with_itself": 1, "bond_lengths_ang": {"H": [1.14], "C": [1.46, 1.5], "surface W": [2.22, 2.51]}, "height_over_the_clean_face's_outermost_heavy_atom_ang": 2.0, "binding_energy_eV": {"r²SCAN": 284.43, "RPBE": 284.48, "PBEsol": 284.59}, "shifts": [{"from": "free Ru(chd)(CO)3's C bonded to H, 2 C and Ru (the one at 290.91 eV in r²SCAN, 1.41, 1.43 and 2.19 Å from its heavy neighbours)", "eV": {"r²SCAN": -1.56, "RPBE": -1.62, "PBEsol": -1.48}, "initial-state_part_in_r²SCAN_eV": 1.03, "final-state_part_in_r²SCAN_eV": -2.59}], "in_r²SCAN": {"bader_charge_without_and_with_the_hole_e": [-0.33, -1.22], "species'_gain_of_bader_electrons_with_the_hole": 0.83, "correction_for_the_hole's_images_already_included_eV": 0.0}}, {"line": "C 1s", "atom": "C6", "which_is": "C in Ru(chd)(CO)3, bonded to 2 H and 2 C, and to W of the surface", "atoms_like_it_with_itself": 1, "bond_lengths_ang": {"H": [1.09, 1.14], "C": [1.52, 1.53], "surface W": [2.65]}, "height_over_the_clean_face's_outermost_heavy_atom_ang": 2.7, "binding_energy_eV": {"r²SCAN": 285.06, "RPBE": 285.07, "PBEsol": 285.12}, "shifts": [{"from": "free Ru(chd)(CO)3's C bonded to 2 H and 2 C", "eV": {"r²SCAN": -0.62, "RPBE": -0.77, "PBEsol": -0.63}, "initial-state_part_in_r²SCAN_eV": 1.95, "final-state_part_in_r²SCAN_eV": -2.57}], "in_r²SCAN": {"bader_charge_without_and_with_the_hole_e": [-0.08, -1.06], "species'_gain_of_bader_electrons_with_the_hole": 0.71, "correction_for_the_hole's_images_already_included_eV": -0.01}}, {"line": "O 1s", "atom": "O7", "which_is": "O in Ru(chd)(CO)3, bonded to C", "atoms_like_it_with_itself": 1, "bond_lengths_ang": {"C": [1.15]}, "height_over_the_clean_face's_outermost_heavy_atom_ang": 4.7, "doubt": "The hole draws much of an electron from the slab, although it lies over 4 Å above the surface. That state may be weak in a spectrum, whose main line would then lie higher.", "binding_energy_eV": {"r²SCAN": 532.55, "RPBE": 532.47, "PBEsol": 532.55}, "shifts": [{"from": "free Ru(chd)(CO)3's O bonded to C", "eV": {"r²SCAN": -1.71, "RPBE": -1.84, "PBEsol": -1.73}, "initial-state_part_in_r²SCAN_eV": 0.39, "final-state_part_in_r²SCAN_eV": -2.1}], "in_r²SCAN": {"bader_charge_without_and_with_the_hole_e": [-1.15, -0.73], "species'_gain_of_bader_electrons_with_the_hole": 0.9, "correction_for_the_hole's_images_already_included_eV": -0.03}}, {"line": "C 1s", "atom": "C8", "which_is": "C in Ru(chd)(CO)3, bonded to H, 2 C and Ru", "atoms_like_it_with_itself": 2, "bond_lengths_ang": {"H": [1.08], "C": [1.39, 1.51], "Ru": [2.38]}, "height_over_the_clean_face's_outermost_heavy_atom_ang": 3.8, "binding_energy_eV": {"r²SCAN": 284.17, "RPBE": 284.18, "PBEsol": 284.3}, "shifts": [{"from": "free Ru(chd)(CO)3's C bonded to H, 2 C and Ru (the one at 290.13 eV in r²SCAN, 1.43, 1.51 and 2.22 Å from its heavy neighbours)", "eV": {"RPBE": -1.2, "PBEsol": -1.09}, "initial-state_part_in_r²SCAN_eV": 1.16, "final-state_part_in_r²SCAN_eV": -2.2}], "in_r²SCAN": {"bader_charge_without_and_with_the_hole_e": [-0.11, -1.2], "species'_gain_of_bader_electrons_with_the_hole": 0.88, "range_of_the_like_atoms'_initial-state_shifts_from_this_one_eV": [0.0, 0.14], "correction_for_the_hole's_images_already_included_eV": -0.02}}, {"line": "W 4f7/2", "atom": "W9", "which_is": "surface W bonded to 10 W, and to 2 C and Ru of the species", "atoms_like_it_with_itself": 2, "bond_lengths_ang": {"W": "2.64 to 3.25", "species C": [2.34, 2.35], "species Ru": [2.55]}, "height_over_the_clean_face's_outermost_heavy_atom_ang": -0.1, "binding_energy_eV": {"r²SCAN": 31.18, "RPBE": 31.2, "PBEsol": 31.2}, "shifts": [{"from": "the substrate's own line", "eV": {"r²SCAN": -0.21, "RPBE": -0.2, "PBEsol": -0.19}, "initial-state_part_in_r²SCAN_eV": -0.15, "final-state_part_in_r²SCAN_eV": -0.06}], "in_r²SCAN": {"bader_charge_without_and_with_the_hole_e": [0.41, -0.19], "range_of_the_like_atoms'_initial-state_shifts_from_this_one_eV": [0.0, 0.23], "correction_for_the_hole's_images_already_included_eV": 0.0}}, {"line": "W 4f7/2", "atom": "W10", "which_is": "surface W bonded to H and 10 W, and to 2 C of the species", "atoms_like_it_with_itself": 1, "bond_lengths_ang": {"H": [2.12], "W": "2.70 to 3.18", "species C": [2.38, 2.65]}, "height_over_the_clean_face's_outermost_heavy_atom_ang": 0.1, "binding_energy_eV": {"r²SCAN": 31.37, "RPBE": 31.38, "PBEsol": 31.38}, "shifts": [{"from": "the substrate's own line", "eV": {"r²SCAN": -0.02, "RPBE": -0.01, "PBEsol": -0.01}, "initial-state_part_in_r²SCAN_eV": 0.09, "final-state_part_in_r²SCAN_eV": -0.11}], "in_r²SCAN": {"bader_charge_without_and_with_the_hole_e": [0.21, -0.37], "correction_for_the_hole's_images_already_included_eV": 0.0}}, {"line": "W 4f7/2", "atom": "W11", "which_is": "surface W bonded to H and 10 W, and to C of the species", "atoms_like_it_with_itself": 2, "bond_lengths_ang": {"H": [1.95], "W": "2.65 to 3.17", "species C": [2.32]}, "height_over_the_clean_face's_outermost_heavy_atom_ang": 0.0, "binding_energy_eV": {"r²SCAN": 31.16, "RPBE": 31.17, "PBEsol": 31.18}, "shifts": [{"from": "the substrate's own line", "eV": {"r²SCAN": -0.23, "RPBE": -0.22, "PBEsol": -0.21}, "initial-state_part_in_r²SCAN_eV": -0.09, "final-state_part_in_r²SCAN_eV": -0.14}], "in_r²SCAN": {"bader_charge_without_and_with_the_hole_e": [0.14, -0.45], "range_of_the_like_atoms'_initial-state_shifts_from_this_one_eV": [0.0, 0.11], "correction_for_the_hole's_images_already_included_eV": 0.0}}, {"line": "W 4f7/2", "atom": "W12", "which_is": "surface W bonded to 10 W, and to O and C of the species", "atoms_like_it_with_itself": 2, "bond_lengths_ang": {"W": "2.72 to 3.21", "species O": [2.05], "species C": [2.33]}, "height_over_the_clean_face's_outermost_heavy_atom_ang": 0.1, "binding_energy_eV": {"r²SCAN": 31.59, "RPBE": 31.57, "PBEsol": 31.57}, "shifts": [{"from": "the substrate's own line", "eV": {"r²SCAN": 0.2, "RPBE": 0.18, "PBEsol": 0.18}, "initial-state_part_in_r²SCAN_eV": 0.32, "final-state_part_in_r²SCAN_eV": -0.12}], "in_r²SCAN": {"bader_charge_without_and_with_the_hole_e": [0.41, -0.15], "correction_for_the_hole's_images_already_included_eV": 0.0}}], "agreement_of_the_functionals": {"shifts_whose_sign_they_agree_on": 11, "shifts_whose_sign_they_disagree_on": 0, "other_shifts_within_0.1_eV_of_zero_in_one_or_more": 1, "their_mean_span": "0.12 eV, or 9% of the shifts' mean size"}, "clean_face's_top_atoms'_binding_energies_in_r²SCAN_eV": ["W bonded to 10 W, 0.0 Å deep: 31.16", "W bonded to 14 W, 2.2 Å deep: 31.40"], "structure": {"about": "In Å, with z along the outward normal. The atoms with lines are numbered, and the rest of the species and the slab's nearest atoms follow.", "cell_ang": [[10.951, 0.0, 0.0], [-3.65, 10.325, 0.0], [0.0, 0.0, 22.0]], "atoms": ["Ru1 0.00 0.00 0.00", "O2 -0.67 2.97 -0.13", "C3 -0.84 1.75 -0.63", "C4 -2.71 -2.80 -0.45", "C5 -1.23 -2.87 -0.25", "C6 -3.58 -1.97 0.48", "O7 1.02 1.37 2.50", "C8 -1.40 -1.15 1.55", "W9 0.65 0.98 -2.27", "W10 -3.94 -1.64 -2.13", "W11 -3.06 -4.25 -2.24", "W12 3.37 0.97 -2.08", "C -2.86 -0.89 1.30", "C -0.66 -2.08 0.85", "H -3.37 -0.81 2.27", "H -3.00 0.08 0.81", "H -4.15 -2.65 1.11", "H -4.42 -1.43 -0.08", "H -3.08 -3.91 -0.32", "H -0.88 -3.95 -0.14", "H 0.31 -2.39 1.22", "H -1.02 -0.83 2.52", "C 1.91 -0.13 -0.64", "O 3.01 0.42 -0.14", "C 0.63 0.82 1.58", "W -0.27 3.52 -2.05", "W -0.24 -4.22 -2.12", "W -2.11 0.92 -2.11", "W 1.54 -1.62 -2.13", "W -1.20 -1.69 -2.12", "W 1.56 2.27 -4.38", "W -3.94 -5.52 -4.39", "W -0.29 -0.34 -4.38", "W -2.12 -2.93 -4.37", "W -6.64 -1.68 -2.21", "W 2.45 3.53 -2.26", "W -4.85 -2.92 -4.36", "W -2.09 -6.79 -2.21", "W -3.02 -0.37 -4.37", "W -5.80 -4.21 -2.23", "W -4.83 0.95 -2.21", "W 2.45 -0.33 -4.36", "W 4.29 2.25 -4.39", "W -1.20 2.24 -4.35", "W -1.19 -5.51 -4.35", "W -5.77 -0.33 -4.35", "W 0.58 -6.77 -2.17"]}, "run_times": ["the ground state of a slab in VASP, in PBEsol and then RPBE and then r²SCAN (85 atoms): 4,031 s on 16 vCPUs (AMD EPYC).", "a core hole of a slab in VASP, in PBEsol and then RPBE and then r²SCAN, 12 runs (85 atoms): 3,629 to 10,353 s each on 16 vCPUs (AMD EPYC, Intel Xeon)."]}